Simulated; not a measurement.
{"formula": "Tl2CeSb2Se6", "space_group": "C2/m", "property": "Bader charges", "method": {"name": "r²SCAN+rVV10, with Bader's analysis of the density", "program": "our DFT code", "known_error": "In our tests on over 100 crystals, our DFT code's and VASP's mean charges of an element differed by 0.01 e in the median, and by about 0.3 e at most, in perchlorates, where our DFT code's match a calculation with all the electrons."}, "notes": ["A Bader charge is not an oxidation state: in a salt it's usually smaller, and in an alloy it also counts how the atoms share the space.", "Our own script averages the atoms' charges, and gives any maximum of the density on a bond between two like atoms of a non-metal or metalloid to those atoms.", "The values leave out spin–orbit coupling.", "The remaining notes are on the crystal's structure and ground state.", "r²SCAN leaves the 4f electron of trivalent Ce at the Fermi level, which can make an insulator a metal. A partly filled 4f shell has several states in r²SCAN, and a calculation can end in one that is up to 0.1 eV per atom above the lowest.", "Without spin–orbit coupling, a narrow gap in r²SCAN+rVV10 of a compound of Sb, Te, Hg or Tl can be too wide as well as too narrow."], "caution": "The crystal's structure or ground state is in some doubt; see the notes after the results.", "structure": {"cell": {"a": 7.158, "b": 12.544, "c": 7.917, "beta": 108.1}, "sites": [["Tl", "4g", 0, 0.1662, 0], ["Ce", "2c", 0, 0, 0.5], ["Sb", "4h", 0, 0.3317, 0.5], ["Se", "4i", 0.2626, 0, 0.2901], ["Se", "8j", 0.2366, 0.166, 0.7085]], "relaxed_in": "r²SCAN+rVV10", "starting_structure": "a calculated one from the Alexandria database"}, "values": {"mean_charges_e": {"Tl": 0.57, "Ce": 1.81, "Sb": 1.06, "Se": -0.85}, "mean_basin_volumes_Å3": {"Tl": 31.5, "Ce": 19.9, "Sb": 22.1, "Se": 34.1}}, "ground_state": {"method": "r²SCAN+rVV10", "program": "our DFT code", "energy_above_hull_meV_per_atom": 49, "magnetic_order": "none"}, "notes_on_the_results": {"notes": ["The remaining notes are on the crystal's structure and ground state.", "Its Ce comes out tetravalent, with no moment, which is doubtful in a compound without N, O, F or Cl: in our tests Ce was trivalent in all 30 such compounds that had a gap and a measured structure, though most of their formulas ask for that. So the real crystal, if it exists, may have moments on Ce, and then a narrower gap or none, whatever the method's usual error."]}, "run_times": {"this_property": ["Our DFT code, r²SCAN+rVV10 single point with Bader charges (11 atoms, 108 k-points): 48 s on 16 vCPUs (Intel Xeon)."]}}